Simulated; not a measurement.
{"formula": "BaMnSb2", "space_group": "I4/mmm", "property": "relaxed structure and formation energy", "method": {"name": "r²SCAN+rVV10", "program": "dft", "known_error": "On compounds with a large volume per atom in our tests, it missed measured formation enthalpies by 0.06 eV per atom and volumes by 1.7% on average. Its competing phases and elements may have used one too. Put on one zero, their energies agreed within 0.13 meV per atom in nine of ten, but about one magnetic run in fifty ended in another state."}, "notes": ["A learned potential took the relaxation's first steps, and DFT finished it. No distortion of lower symmetry was looked for, except any that an order of spins or orbitals brings, so the crystal may be unstable against one.", "The values with spin–orbit coupling rest on a further run, with no atom moved and the spins started along c. All the others leave it out.", "The hull is built from a list of measured and predicted phases of these elements, in the same method. Most of those were relaxed by a learned potential and then loosely by DFT, which in a few left the potential's cell as it was.", "In our tests the cohesive energies of 22 transition metals missed by 0.4 eV per atom on average, and a compound carries its elements' errors in proportion.", "A label such as Sb1 counts that element's sites, in the structure's order.", "A real form can lie above another if it is made at high pressure or temperature. DFT can also misrank two forms, as r²SCAN puts rutile above anatase, and hcp Co above bcc.", "r²SCAN+rVV10 can give a metal moments that are too large, or that the real one lacks, and can choose the wrong order."], "caution": "Some of these results are doubtful; see the notes after them.", "values": {"formation_energy_eV_per_atom": -0.814, "energy_above_hull_meV_per_atom": 10, "cohesive_energy_eV_per_atom": 3.63, "band_gap_eV": 0.0, "states_at_fermi_level_per_eV_per_atom": 0.13, "unenhanced_sommerfeld_coefficient_mJ_per_K2_per_mol_of_atoms": 0.29, "density_g_per_cm3": 5.96, "volume_Å3_per_atom": 30.36, "magnetic_order": "antiferromagnetic", "kind_of_order_is_decided_in_this_method": true, "net_moment_μB_per_formula_unit": 0.0, "formation_energy_with_spin_orbit_eV_per_atom": -0.815, "band_gap_with_spin_orbit_eV": 0.0, "states_at_fermi_level_with_spin_orbit_per_eV_per_atom": 0.11, "dimensions_of_bonding": 3, "is_polar": false, "nearest_neighbours_Å": {"Mn–Sb": 2.76, "Sb–Sb": 3.15, "Ba–Sb": 3.56}, "neighbours": {"Ba": "8 Sb (4 at 3.56 and 4 at 3.59 Å)", "Mn": "4 Sb at 2.76 Å and 4 Mn at 3.15 Å", "Sb1": "4 Sb at 3.15 Å and 4 Ba at 3.56 Å", "Sb2": "4 Mn at 2.76 Å and 4 Ba at 3.59 Å"}, "lowest_mixture_of_other_formulas": [{"formula": "BaMn2Sb2", "space_group": "I4/mmm", "share_of_atoms": 0.625, "formation_energy_eV_per_atom": -0.743, "structure_is_from": "the Materials Project"}, {"formula": "BaSb2", "space_group": "P2_1/m", "share_of_atoms": 0.375, "formation_energy_eV_per_atom": -0.903, "structure_is_from": "the Materials Project"}], "energy_above_that_mixture_meV_per_atom": -11}, "measured": ["The measured magnetic order is antiferromagnetic, in a G-type pattern, at 4 K, by neutron diffraction, on a single crystal (Liu et al., Scientific Reports, 2016).", "The measured ordered moment of its Mn atoms is 3.95 μB, at 4 K, by neutron diffraction, on a single crystal (Liu et al., Scientific Reports, 2016).", "A real order can be non-collinear, or repeat over a longer distance than any of the few arrangements that are calculated.", "An ordered moment that is measured by neutrons includes the orbital part, and in an antiferromagnet is lowered by zero-point fluctuations of the spins, while a calculated one is the spin within a sphere.", "Measured: volume 31.22 Å³/atom (diffraction)."], "structure": {"cell": {"a": 4.45, "c": 24.532}, "sites": [["Ba", "4e", 0, 0, 0.1131], ["Mn", "4d", 0, 0.5, 0.25], ["Sb", "4c", 0, 0.5, 0], ["Sb", "4e", 0, 0, 0.3163]], "relaxed_in": "r²SCAN+rVV10", "before_relaxation": {"source": "a calculated one from the Materials Project", "space_group": "I4/mmm", "cell": {"a": 4.487, "c": 24.711}, "sites": [["Ba", "4e", 0, 0, 0.1147], ["Mn", "4d", 0, 0.5, 0.25], ["Sb", "4c", 0, 0.5, 0], ["Sb", "4e", 0, 0, 0.3147]]}}, "notes_on_the_results": {"notes": ["The states at the Fermi level are averaged over about 0.1 eV. Its bands overlap so little that this average may be what gives it most of them, so they and the Sommerfeld coefficient are only rough.", "The formation energy is relative to bcc Ba, antiferromagnetic δ-Mn (lower in r²SCAN+rVV10 than its usual form) and rhombohedral Sb.", "The crystal lies 10 meV per atom above another structure of this formula, one from our own calculations in space group Imm2. That structure has a formation energy of −0.824 eV per atom and 30.6 Å³ per atom, and is listed with 8 atoms in its primitive cell. On its own mesh of k-points, that structure's gap is 0.4 eV in r²SCAN+rVV10 (a full calculation may find another magnetic order, and a gap that differs by about 1 eV).", "The relaxed crystal is itself among the listed phases, one from the Materials Project, and the Materials Project or the COD lists a sample in its space group.", "It has no gap, as the valence and conduction bands overlap, by at least 0.15 eV.", "With spin–orbit coupling it has no gap, as the valence and conduction bands overlap by at least 0.21 eV. Without it there is none, as they overlap by at least 0.15 eV. The two overlaps come from different k-points, so a change in them needn't all be the coupling's.", "Its bands, in r²SCAN+rVV10, touch or overlap only slightly, and that functional can close a real gap."]}, "run_times": {"relaxation_and_ground_state": ["r²SCAN+rVV10 single point, 4 runs (8 atoms, spin-polarised): from 9 s to 14 s (both of those: 243 k-points, light settings) on 4 vCPUs, summing to 44 s.", "r²SCAN+rVV10 single point, 7 runs (spin-polarised): from 7 s (16 atoms, 100 k-points, light settings) to 20 s (16 atoms, 196 k-points) on 16 vCPUs, summing to 82 s.", "r²SCAN+rVV10 relaxation, 2 runs (spin-polarised): 19 s (8 atoms, 243 k-points, 6 steps) and 20 s (16 atoms, 72 k-points, 5 steps) on 16 vCPUs.", "r²SCAN+rVV10 single point with band energies, 3 runs (16 atoms, 196 k-points, spin-polarised): from 26 s (bands at 75 k-points) to 30 s (bands at 34 k-points) on 16 vCPUs, summing to 83 s.", "r²SCAN+rVV10 single point with density of states (16 atoms, 50 k-points, 400-point k-mesh for the density of states, spin-polarised): 44 s on 16 vCPUs (AMD EPYC).", "r²SCAN+rVV10+SOC single point with density of states (16 atoms, 50 k-points, 400-point k-mesh for the density of states): 8.8 min on 16 vCPUs (AMD EPYC).", "r²SCAN+rVV10+SOC single point with band energies (16 atoms, 50 k-points, bands at 12 k-points): 5.6 min on 16 vCPUs (AMD EPYC).", "Together these used 5.0 vCPU-hours."]}}